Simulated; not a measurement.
{"formula": "La2Zr2O7", "space_group": "C2/m", "property": "lattice thermal conductivity", "of": {"temperature_K": 300}, "method": {"name": "the phonons' Boltzmann equation with three-phonon, four-phonon and isotope scattering, and wave-like tunnelling between branches, on forces from r²SCAN", "program": "The DFT code, phono3py 4.13 and FourPhonon 1.3, with our own scripts for the force constants", "known_error": "In our test of r²SCAN near 300 K on 44 crystals that are bonded in three dimensions, it lay typically 13% above single crystals' measured values and 50% above polycrystals', and one in ten was off by a factor of 2."}, "notes": ["The crystal is taken as perfectly ordered, and any mixing of its elements on one kind of site, as in a solid solution, would usually lower the conductivity, and greatly if their masses differ widely.", "The conductivity is a mean over directions, for the perfect lattice as it is at 0 K, whether or not that survives to this temperature.", "The force constants were fitted to the forces in 128 randomly displaced supercells, with Born charges found by perturbation theory with r²SCAN.", "The strongest bonds set the cubic forces' share, which says little of a loosely held atom.", "The carriers' medians are weighted by the heat that each mode carries, and that of the free path needn't be the product of the other two. These medians follow whichever modes still carry the heat, so more scattering can raise them.", "Branches are counted from the lowest at each wavevector.", "The phonons' mesh has 770 wavevectors, and a listed mode's share of the heat is that of all its equivalent wavevectors together. The modes nearest Γ also stand for the longer waves that the mesh misses, so their shares, and those of the lowest frequencies, depend on the mesh.", "Tunnelling between branches is in the conductivity, and is left out of the shares of the heat and of the medians.", "The grains' walls are taken to scatter every phonon. The values by axis within one grain have the bulk crystal's tunnelling.", "An element's sites are numbered in the order in which the structure lists them.", "Wavevectors q are in the reciprocal axes of the conventional cell.", "The remaining notes are on the crystal's structure and ground state.", "The gap in r²SCAN is typically 20 to 30% too narrow, by our tests."], "values": {"conductivity_W_per_m_K": 5.0, "conductivity_by_axis_W_per_m_K": {"a": 5.4, "b": 4.5, "c": 5.0}, "principal_conductivities_W_per_m_K": [4.5, 4.8, 5.8], "isotopically_pure_conductivity_W_per_m_K": 5.0, "conductivity_in_100_nm_grains_W_per_m_K": 3.5, "conductivity_by_axis_within_one_100_nm_grain_W_per_m_K": {"a": 3.9, "b": 3.1, "c": 3.4}, "frequency_below_which_heat_is_carried_in_100_nm_grains_cm-1": {"50%": 57, "90%": 263}, "percent_of_heat_by_the_lowest_three_branches_in_100_nm_grains": 71, "lattice_thermal_diffusivity_mm2_per_s": 2.7, "isochoric_heat_capacity_MJ_per_m3_K": 1.84, "heat_carriers": {"median_free_path_nm": 33, "median_speed_km_per_s": 2.9, "median_lifetime_ps": 10.0, "percent_of_heat_capacity_that_carries_half_the_heat": 1.4}, "frequency_below_which_heat_is_carried_cm-1": {"50%": 45, "90%": 160}, "percent_of_heat_by_frequency_cm-1": {"0 to 50": 54, "50 to 100": 29, "100 to 150": 7, "150 to 200": 2, "200 to 250": 1, "250 to 300": 2, "300 to 350": 1, "over 350": 4}, "percent_of_heat_by_branch": {"1": 39, "2": 28, "3": 13, "4": 3, "5": 1, "6": 2, "7 to 33": 14}, "modes_that_carry_the_most_heat": [{"branch": 2, "at": "q = (0, 1/5, 1/11)", "equivalent_wavevectors": 4, "frequency_cm-1": 21, "speed_km_per_s": 3.8, "lifetime_ps": 56, "percent_of_heat": 3.0}, {"branch": 1, "at": "q = (0, 1/5, 1/11)", "equivalent_wavevectors": 4, "frequency_cm-1": 16, "speed_km_per_s": 3.2, "lifetime_ps": 66, "percent_of_heat": 2.5}, {"branch": 2, "at": "q = (0, 1/5, 0)", "equivalent_wavevectors": 2, "frequency_cm-1": 20, "speed_km_per_s": 3.0, "lifetime_ps": 100, "percent_of_heat": 2.1}, {"branch": 2, "at": "q = (0, 0, 1/11)", "equivalent_wavevectors": 2, "frequency_cm-1": 14, "speed_km_per_s": 3.2, "lifetime_ps": 120, "percent_of_heat": 2.0}, {"branch": 1, "at": "q = (0, 0, 1/11)", "equivalent_wavevectors": 2, "frequency_cm-1": 11, "speed_km_per_s": 2.9, "lifetime_ps": 140, "percent_of_heat": 1.9}, {"branch": 3, "at": "q = (0, 0, 1/11)", "equivalent_wavevectors": 2, "frequency_cm-1": 28, "speed_km_per_s": 5.1, "lifetime_ps": 38, "percent_of_heat": 1.7}, {"branch": 1, "at": "q = (1/7, 0, 0)", "equivalent_wavevectors": 2, "frequency_cm-1": 17, "speed_km_per_s": 3.0, "lifetime_ps": 75, "percent_of_heat": 1.6}, {"branch": 1, "at": "q = (1/7, 1/5, 1/11)", "equivalent_wavevectors": 4, "frequency_cm-1": 20, "speed_km_per_s": 3.1, "lifetime_ps": 46, "percent_of_heat": 1.4}], "heat_capacity_weighted_anharmonic_linewidth_percent_of_frequency": 2.9, "cubic_forces_at_classical_thermal_displacements_percent_of_harmonic": 15, "four_phonon_percent_of_heat_carrying_phonons_scattering": 9, "tunnelling_percent_of_conductivity": 6}, "measured": ["Measured on La2Zr2O7 (pyrochlore, Fd-3m): thermal conductivity 1.56 W/(m K).", "Measured on La2Zr2O7 (pyrochlore, Fd-3m): thermal conductivity 1.6 W/(m K) (approximate).", "Measured on La2Zr2O7 (Fd-3m): thermal conductivity 1.5 W/(m K).", "Measured on La2Zr2O7 (pyrochlore, Fd-3m): thermal conductivity 1.55 W/(m K) (approximate, at elevated temperature up to about 800 C).", "Measured on La2Zr2O7 (Fd-3m): thermal conductivity 2.14 W/(m K) (polycrystal, 95.5% dense, 295 K, laser flash)."], "structure": {"cell": {"a": 7.189, "b": 10.04, "c": 5.651, "beta": 100.51}, "sites": [["La", "4g", 0, 0.3072, 0], ["Zr", "4i", 0.2531, 0, 0.4023], ["O", "2c", 0, 0, 0.5], ["O", "4i", 0.4412, 0, 0.7195], ["O", "8j", 0.2327, 0.1642, 0.2057]], "relaxed_in": "r²SCAN", "starting_structure": "a calculated one from the Alexandria database"}, "ground_state": {"method": "r²SCAN", "program": "dft", "energy_above_hull_meV_per_atom": 156, "magnetic_order": "none"}, "notes_on_the_results": {"notes": ["The direction of the lowest principal value lies along b.", "The conductivity would be 10% higher without four-phonon scattering, and 1% lower in the relaxation-time approximation.", "Our own correction for the longest sound waves, which phono3py's mesh samples poorly, gives 10% of the conductivity.", "Tunnelling isn't calculated again for the mean values without four-phonon scattering, with one isotope of each element and in grains, but is held at 0.31 W/(m K).", "By the fitted force constants, the lowest optical mode at Γ is 83 cm⁻¹, with 52% of its kinetic energy on O (52% on O3), 36% on Zr and 12% on La; and the lowest mode of the waves that double the cell, at q = (1/2, 1/2, 0), is 27 cm⁻¹, with 56% of its kinetic energy on La, 30% on Zr and 14% on O. Under 40 cm⁻¹ the fit can be off by tens of cm⁻¹, and can hide a weak instability.", "A separate calculation of its harmonic spectrum, by frozen waves, found no imaginary mode at its own wavevectors.", "The remaining notes are on the crystal's structure and ground state.", "The crystal lies 156 meV per atom above another structure of this formula, a measured one (COD 2002248) in space group Fd-3m."]}, "run_times": {"this_property": ["Drawing of randomly displaced supercells: 1 s on 4 vCPUs (Intel Xeon).", "r²SCAN single point, 90 runs: from 14 s (33 atoms, 4 k-points) to 34 s (55 atoms, 4 k-points) on 4 vCPUs (AMD EPYC), summing to 35 min.", "r²SCAN single point, 42 runs: from 9 s (44 atoms, 2×2×2 k-mesh) to 18 s (55 atoms, 6 k-points) on 16 vCPUs (AMD EPYC), summing to 9.2 min.", "r²SCAN DFPT permittivity and Born charges with their ground state (11 atoms, 48 k-points, further k-points of its own for the field's response): 9 s on 16 vCPUs (AMD EPYC).", "phono3py and FourPhonon, phonon Boltzmann transport with three-phonon scattering and randomly sampled four-phonon processes, after a fit of force constants to given forces (11 atoms, 770 three-phonon q-points): 5.8 min on 16 vCPUs (AMD EPYC).", "Together these used 6.4 vCPU-hours."]}}